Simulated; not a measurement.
{"formula": "TiSe2", "space_group": "P-3m1", "property": "the elastic constants, and the bulk, shear and Young's moduli", "method": {"name": "small strains, starting from the crystal as relaxed in LAK", "program": "VASP 6.6.1", "run_in": "LAK", "as_run": ["VASP strained the relaxed crystal, in LAK."], "by_quantity": ["bulk modulus: LAK, Hill's mean"], "in_general": "The cell is strained slightly along each independent direction, its atoms are relaxed, and the elastic constants are read from the stresses, in the ground state's own method and magnetic order. The moduli are Hill's means for a dense polycrystal at 0 K. They say how a perfect crystal gives at first, and nothing of when it yields or breaks. Our DFT code, VASP or ABINIT gives the forces and stresses, and our own scripts fit the constants to them. Outside our DFT code they also relax the atoms, and they correct VASP's stress for its cutoff."}, "notes": ["VASP strained the relaxed crystal, in LAK."], "caution": "Some of these results are doubtful; see the notes after them.", "structure": {"cell": {"a": 3.618, "c": 6.377}, "sites": [["Ti", "1a", 0, 0, 0], ["Se", "2d", "1/3", "2/3", 0.2375]], "relaxed_in": "LAK", "starting_structure": "a measured one from the Crystallography Open Database"}, "values": {"bulk_modulus_in_GPa": 31, "shear_modulus_in_GPa": 18, "Young's_modulus_in_GPa": 46}, "notes_on_the_results": {"notes": ["Elastic constants in GPa (atoms relaxed under strains of about 2%, x along a and y in the plane of a and b): C₁₁ = 111, C₁₂ = 25.0, C₁₃ = 9.6, C₃₃ = 28.4, C₄₄ = 6.5, C₁₄ = −1.7.", "A polycrystal, by Hill's mean: bulk modulus 30.8 GPa, shear modulus 18.5 GPa, Young's modulus 46.1 GPa, Poisson's ratio 0.25. The crystal is so anisotropic that the mean is only a rough guide, since Reuss's and Voigt's bounds put the bulk modulus between 23.8 and 37.7 GPa and the shear modulus between 11.9 and 25.0 GPa."]}, "run_times": {"this_calculation": ["The learned potential PET-OMat, finite-difference Hessian to precondition DFT's relaxation, 4 runs (3 atoms): 13 s each on 4 vCPUs (AMD EPYC), summing to 52 s.", "VASP, LAK relaxation in a fixed cell for the elastic constants, 4 runs (3 atoms, 4,800 k-points): from 6.2 min (4 steps) to 10 min (3 steps) on 32 vCPUs, summing to 32 min.", "Together these used 17 vCPU-hours."]}}